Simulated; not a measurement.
{"formula": "Re2P", "space_group": "Pnma", "property": "the elastic constants, and the bulk, shear and Young's moduli", "method": {"name": "small strains, starting from the crystal as relaxed in PBE+D3", "program": "our DFT code", "run_in": "PBE+D3", "as_run": ["Our DFT code strained the relaxed crystal, in PBE+D3."], "in_general": "The cell is strained slightly along each independent direction, its atoms are relaxed, and the elastic constants are read from the stresses, in the ground state's own method and magnetic order. The moduli are Hill's means for a dense polycrystal at 0 K. They say how a perfect crystal gives at first, and nothing of when it yields or breaks. Our DFT code, VASP or ABINIT gives the forces and stresses, and our own scripts fit the constants to them. Outside our DFT code they also relax the atoms, and they correct VASP's stress for its cutoff."}, "notes": ["Our DFT code strained the relaxed crystal, in PBE+D3."], "structure": {"cell": {"a": 5.534, "b": 2.926, "c": 10.01}, "sites": [["Re", "4c", 0.1455, 0.25, 0.214], ["Re", "4c", 0.1746, 0.25, 0.9353], ["P", "4c", 0.0969, 0.25, 0.6016]], "relaxed_in": "PBE+D3", "starting_structure": "a measured one from the Crystallography Open Database"}, "values": {"bulk_modulus_in_GPa": 321, "shear_modulus_in_GPa": 200, "Young's_modulus_in_GPa": 496}, "notes_on_the_results": {"notes": ["Elastic constants in GPa (atoms relaxed under strains of about 2%, x along a and y in the plane of a and b): C₁₁ = 674, C₁₂ = 215, C₁₃ = 203, C₂₂ = 530, C₂₃ = 168, C₃₃ = 538, C₄₄ = 230, C₅₅ = 201, C₆₆ = 187.", "A polycrystal, by Hill's mean: bulk modulus 321 GPa, shear modulus 200 GPa, Young's modulus 496 GPa, Poisson's ratio 0.24."]}, "run_times": {"this_calculation": ["Our DFT code, PBE+D3 relaxation in a fixed cell for the elastic constants, 6 runs (12 atoms, 1,932 k-points, 6 steps): 68 s to 2.8 min each on 16 vCPUs (AMD EPYC), summing to 12 min."]}}